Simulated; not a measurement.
{"formula": "LuPtSb", "space_group": "F-43m", "property": "spin–orbit splittings at the band edges", "method": {"name": "r²SCAN with spin–orbit coupling", "program": "dft", "known_error": "In our tests on 11 semiconductors with no atom heavier than tellurium, r²SCAN's split-off energies were typically 5% under the measured ones (in Carrier and Wei, arXiv:cond-mat/0403409), while its gaps are usually too narrow, and its spin splittings have had only one test against measurement (Sakano et al., arXiv:1205.3005)."}, "notes": ["The bands, and so the gap, were made self-consistent with spin–orbit coupling, with no atom moved.", "The remaining notes are on the crystal's structure and ground state.", "With spin–orbit coupling a gap in r²SCAN is usually too narrow, so it needn't be nearer the real one than the gap without."], "caution": "The crystal's structure or ground state is in some doubt; see the notes after the results.", "values": {"r²SCAN_gap_without_the_coupling_eV": 0.13, "r²SCAN_gap_with_the_coupling_eV": 0.0}, "structure": {"cell": {"a": 6.494}, "sites": [["Lu", "4a", 0, 0, 0], ["Pt", "4c", 0.25, 0.25, 0.25], ["Sb", "4b", 0.5, 0.5, 0.5]], "relaxed_in": "r²SCAN", "starting_structure": "a calculated one from the Materials Project"}, "ground_state": {"method": "r²SCAN", "program": "dft", "energy_above_hull_meV_per_atom": 0, "magnetic_order": "none"}, "notes_on_the_results": {"notes": ["With the coupling any gap is under 0.05 eV in this functional, so there are no band edges to tell of.", "HSE06 with the coupling keeps a gap, of 0.21 eV.", "The remaining notes are on the crystal's structure and ground state.", "Without spin–orbit coupling, a narrow gap in r²SCAN of a compound of Sb, Te, Hg or Tl can be too wide as well as too narrow."]}, "run_times": {"this_property": ["r²SCAN+SOC single point with band energies (3 atoms, 6×6×6 k-mesh, with a search for the band edges over many further k-points): 14 s on 4 vCPUs (AMD EPYC)."]}}